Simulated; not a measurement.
{"formula": "CaIrZnGa", "space_group": "C2/m", "property": "electric field gradients and quadrupole couplings", "method": {"name": "r²SCAN", "program": "dft", "known_error": "These runs use's own PAW data, which differ from the ground state's."}, "notes": ["The gradients are for atoms at rest. Vzz is the tensor's principal value of largest size. A coupling is the size of eQVzz/h, for the isotope's tabulated quadrupole moment Q (Stone, IAEA, INDC(NDS)-0833, 2021).", "Spin–orbit coupling is left out, which can move the gradients at and beside Ir. In our tests it moved some heavy elements' by next to nothing, and Bi's in Bi₂Se₃ by over half."], "caution": "Some of these results are doubtful; see the notes after them.", "values": {"sites": {"Ca": {"Vzz_1e21_V_per_m2": 2.87, "asymmetry": 0.92, "isotope": "43Ca", "quadrupole_coupling_size_MHz": 2.83, "highest_NQR_line_MHz": 0.551}, "Ir": {"Vzz_1e21_V_per_m2": -13.9, "asymmetry": 0.43, "Vzz_axis": "at 57° to its shortest bond (to Ga)", "isotope": "191Ir", "quadrupole_coupling_size_MHz": 275, "highest_NQR_line_MHz": 142}, "Zn": {"Vzz_1e21_V_per_m2": 8.76, "asymmetry": 0.49, "isotope": "67Zn", "quadrupole_coupling_size_MHz": 25.8, "highest_NQR_line_MHz": 7.43}, "Ga": {"Vzz_1e21_V_per_m2": -4.88, "asymmetry": 0.58, "isotope": "69Ga", "quadrupole_coupling_size_MHz": 20.2, "highest_NQR_line_MHz": 10.6}}}, "structure": {"cell": {"a": 10.895, "b": 4.188, "c": 6.63, "beta": 91.59}, "sites": [["Ca", "4i", 0.066, 0, 0.2503], ["Ir", "4i", 0.2174, 0, 0.6995], ["Zn", "4i", 0.3165, 0, 0.0539], ["Ga", "4i", 0.3783, 0, 0.4336]], "relaxed_in": "r²SCAN", "starting_structure": "a calculated one from the Open Quantum Materials Database"}, "ground_state": {"method": "r²SCAN", "program": "dft", "energy_above_hull_meV_per_atom": 37, "magnetic_order": "none"}, "notes_on_the_results": {"notes": ["By Löwdin's projections in the DFT code, Ir's d orbitals hold 8.31 electrons, and dxy + dx²−y² − (dxz + dyz)/2 − dz² is −0.08, with z along the axis of Vzz. These counts move charge from anions to cations, so they compare only between sites with like neighbours, and to about 0.03 electron. A positive imbalance makes Vzz more positive, but uneven p orbitals, which aren't counted, often outweigh it.", "The gradient at Ir is less sure than the known error says.", "At Ca, Zn and Ga, a coarser mesh of k-points may change the gradient by up to a quarter, or by 0.04 × 10²¹ V/m² where it is small.", "Where the asymmetry is near 1, Vzz's sign and axis say little."]}, "run_times": {"this_property": ["r²SCAN single point with electric field gradients (8 atoms, 2,688 k-points): 38 s on 16 vCPUs (Intel Xeon).", "r²SCAN single point with electric field gradients on a coarser k-mesh as a check (8 atoms, 1,296 k-points): 58 s on 4 vCPUs (Intel Xeon).", "r²SCAN single point (8 atoms, 600 k-points): 13 s on 16 vCPUs (AMD EPYC).", "Together these used 17 vCPU-minutes."]}}